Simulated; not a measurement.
{"material": "amorphous Ge₄₁Sb₇Se₂₈S₂₄", "family": "infrared chalcogenide glasses", "design": {"base": "Ge", "second": "S", "second_percent": 24, "third": "Sb", "third_percent": 7, "fourth": "Se", "fourth_percent": 28}, "nominal_atomic_percent": {"Ge": 41.0, "S": 24.0, "Sb": 7.0, "Se": 28.0}, "method": "One cell of this glass, which learned potentials quenched from the melt and DFT then relaxed. One cell's values scatter about the glass's. The melts were cooled under a load, which was chosen to bring six trial glasses near their measured densities. So fast a quench leaves more disorder than a real glass has, and the composition may really crystallise or unmix. VASP then calculated the cells in r²SCAN+rVV10 at one k-point, without spin. A cell counts as relaxed if no force is over 0.15 eV/Å. A learned potential proposes how the ions follow a strain or a field, and directions in which it slides are pinned. That can leave one cell's modulus a fifth too high. The moduli are Voigt's averages, an upper bound. Neighbours are counted within 0.4 Å of the sum of their covalent radii but not across four-membered rings, and their means are over the atoms. The mean bond length averages each kind of bond's median. The formation energy is from the elements' crystals and molecules, whose runs had their own cutoff and k-meshes, with no correction. The electrons' responses are plain r²SCAN's. The spectrum is of independent electrons on a finer mesh, with the empty bands raised by HSE06's shift. Tauc's line is fitted where α is 100,000 to 400,000 per cm. The index is at 1550 nm, from that spectrum alone. The index leaves out the defects' absorption, below the Tauc gap or under 0.25 eV in r²SCAN. A nearly gapless cell's index can be a fifth from the others'.", "check_against_measurements": {"summary": "Against measurements on chalcogenide films and glasses, this method's mean error, and its root-mean-square error in a change, were: density 3% low and 4% (32 cases, and 1 with no value); Young's modulus 14% low and 20% (32 cases); index 7% high and 11% (18 cases); dielectric constant κ 4% high and 24% (8 cases, and 2 with no value); Tauc gap 22% low and 29% (27 cases). Over amorphous materials of all sorts, they were 1% high and 2% for 50 bond lengths, and 1% high and 13% for 53 coordination numbers. Between like materials the Tauc gap did no better than predicting no change. There were too few cases to judge dielectric constant κ. No formation energy or thermal conductivity was compared.", "properties": {"density": {"bar": "met", "least_change_taken_as_resolved": "10%"}, "Young's modulus": {"bar": "missed, with an error in a change of 20%, against a bar of 13% and 44% for predicting no change", "least_change_taken_as_resolved": "22%"}, "refractive index": {"bar": "missed, with an error in a change of 11%, against a bar of 3.5% and 22% for predicting no change", "least_change_taken_as_resolved": "13%"}, "mean bond length": {"bar": "missed, with an error in a change of 2.7% among films, against a bar of 2% and 22% for predicting no change", "least_change_taken_as_resolved": "4%"}, "mean coordination number": {"bar": "missed, with an error in a change of 13% (15% among films), against a bar of 10% and 69% for predicting no change", "least_change_taken_as_resolved": "17%"}}, "failed": {"Tauc gap, between like materials": "an error in a change of 29%, against a bar of 9% and 24% for predicting no change"}}, "atoms_in_the_cell": {"Ge": 41, "S": 24, "Sb": 6, "Se": 28}, "density_g_per_cm3": 4.182, "youngs_modulus_gpa": 28.542, "mean_coordination": 2.909, "mean_bond_length_angstrom": 2.431, "formation_energy_ev_per_atom": -0.166, "static_dielectric_constant": 16.391, "refractive_index": 3.087, "tauc_gap_ev": 1.201, "bulk_modulus_gpa": 20.266, "shear_modulus_gpa": 11.279, "electronic_dielectric_constant": 8.801, "hse06_gap_between_levels_at_gamma_ev": 1.124, "failures": [], "structure_from_the_learned_potential": {"cubic_cell_side_angstrom": 13.763, "positions_angstrom": {"Ge": [[2.224, 10.951, 10.873], [3.095, 8.148, 7.458], [1.7, 4.3, 13.364], [0.974, 2.672, 4.87], [7.002, 5.851, 0.69], [13.586, 13.177, 6.414], [12.724, 6.763, 8.094], [7.943, 7.954, 13.307], [1.808, 8.514, 1.923], [10.064, 11.506, 8.813], [10.899, 0.226, 11.409], [4.926, 6.673, 8.482], [3.403, 6.518, 12.277], [3.099, 9.232, 3.991], [13.74, 0.654, 13.439], [10.076, 2.854, 9.554], [6.337, 7.432, 4.745], [7.701, 4.989, 6.406], [4.237, 1.991, 0.158], [3.587, 0.28, 6.417], [13.489, 3.309, 7.344], [9.312, 11.495, 1.189], [7.748, 9.913, 11.612], [4.091, 11.992, 0.36], [7.82, 3.509, 12.084], [5.738, 9.167, 1.651], [0.98, 12.952, 1.353], [10.164, 5.255, 6.388], [4.566, 9.976, 10.199], [0.435, 7.078, 11.2], [13.517, 9.819, 2.533], [13.018, 10.519, 6.7], [3.245, 11.602, 7.078], [11.072, 9.612, 11.738], [10.982, 3.121, 7.276], [7.649, 0.468, 2.553], [1.499, 0.716, 11.407], [12.886, 6.901, 4.535], [1.689, 2.459, 2.377], [2.523, 3.829, 7.762], [8.799, 0.849, 10.214]], "S": [[11.786, 2.259, 10.966], [4.873, 9.801, 13.506], [2.828, 0.508, 1.899], [9.418, 11.204, 12.564], [6.274, 11.354, 10.787], [3.324, 3.801, 1.461], [6.597, 2.412, 2.114], [9.222, 2.269, 5.991], [12.145, 9.331, 0.716], [2.048, 10.607, 5.44], [1.899, 11.132, 0.555], [1.704, 11.613, 8.679], [12.277, 0.835, 5.25], [5.996, 4.566, 12.849], [12.81, 5.82, 12.465], [13.272, 8.353, 9.579], [2.742, 2.601, 12.059], [10.645, 10.947, 6.777], [0.016, 2.712, 0.743], [0.407, 6.618, 6.361], [6.644, 5.121, 4.448], [10.009, 7.479, 12.561], [11.673, 13.54, 13.464], [1.689, 0.299, 5.146]], "Sb": [[5.366, 1.89, 5.124], [8.49, 4.002, 2.157], [9.895, 0.018, 5.188], [6.819, 2.786, 7.609], [0.229, 0.973, 8.695], [11.773, 6.903, 0.689]], "Se": [[7.066, 7.107, 7.397], [9.306, 9.375, 9.759], [6.866, 1.413, 11.429], [5.063, 10.537, 3.437], [0.5, 6.421, 2.664], [3.512, 13.02, 11.69], [13.174, 12.152, 2.94], [10.585, 7.375, 7.361], [8.732, 4.703, 10.238], [12.086, 9.191, 4.437], [8.317, 13.083, 8.48], [9.599, 3.351, 13.643], [4.836, 4.274, 8.905], [4.963, 10.002, 7.687], [12.766, 4.722, 9.243], [5.369, 7.676, 10.709], [3.132, 3.764, 5.39], [9.97, 0.875, 2.712], [8.182, 9.131, 1.68], [2.079, 5.643, 10.355], [1.779, 8.344, 12.605], [6.917, 13.403, 4.652], [7.242, 12.772, 0.778], [3.83, 7.26, 5.248], [5.14, 6.859, 1.911], [11.963, 12.307, 9.991], [11.105, 5.366, 4.177], [2.871, 1.373, 8.449]]}}, "structure_relaxed_by_dft": {"cubic_cell_side_angstrom": 13.849, "positions_angstrom": {"Ge": [[2.383, 11.169, 10.923], [3.108, 8.231, 7.401], [1.803, 4.333, 13.639], [0.932, 2.787, 4.864], [7.229, 5.722, 0.787], [13.617, 13.333, 6.496], [12.742, 6.768, 8.167], [7.796, 7.835, 12.982], [1.727, 8.475, 1.874], [10.28, 11.663, 8.855], [11.09, 0.294, 11.539], [4.94, 6.763, 8.424], [3.477, 6.737, 12.252], [3.111, 9.32, 3.873], [0.157, 0.678, 13.573], [10.074, 2.927, 9.727], [6.299, 7.396, 4.434], [7.662, 5.084, 6.463], [4.58, 2.272, 0.016], [3.538, 0.314, 6.503], [13.382, 3.215, 7.39], [9.36, 11.459, 1.162], [7.853, 10.128, 11.629], [4.124, 12.033, 0.438], [7.803, 3.351, 12.323], [5.818, 9.183, 1.494], [1.038, 13.027, 1.459], [10.134, 5.281, 6.436], [4.672, 10.185, 10.123], [0.431, 7.207, 11.261], [13.564, 9.835, 2.513], [13.225, 10.623, 6.737], [3.243, 11.696, 7.015], [11.18, 9.789, 11.809], [10.874, 3.127, 7.375], [7.577, 0.256, 2.684], [1.776, 0.749, 11.544], [12.918, 6.93, 4.575], [1.919, 2.406, 2.471], [2.463, 3.859, 7.88], [8.94, 0.835, 10.393]], "S": [[11.833, 2.381, 11.109], [4.867, 9.833, 13.474], [2.899, 0.384, 2.084], [9.546, 11.426, 12.61], [6.423, 11.524, 10.588], [3.526, 3.79, 1.561], [6.534, 2.203, 2.203], [9.142, 2.257, 6.049], [12.135, 9.374, 0.745], [2.093, 10.782, 5.273], [1.873, 11.208, 0.547], [1.772, 11.705, 8.683], [12.269, 0.809, 5.212], [5.94, 4.351, 13.142], [12.987, 5.908, 12.578], [13.278, 8.408, 9.628], [2.82, 2.793, 12.149], [10.856, 11.03, 6.829], [0.202, 2.743, 0.84], [0.325, 6.632, 6.412], [6.573, 5.056, 4.511], [10.1, 7.652, 12.478], [11.893, 13.672, 13.575], [1.598, 0.407, 5.266]], "Sb": [[5.321, 1.92, 5.239], [8.381, 3.818, 2.36], [9.911, 13.818, 5.342], [6.823, 2.867, 7.696], [0.148, 0.952, 8.798], [11.67, 6.976, 0.536]], "Se": [[7.113, 7.173, 7.474], [9.521, 9.573, 9.8], [6.94, 1.239, 11.582], [5.173, 10.492, 3.362], [0.431, 6.419, 2.718], [3.792, 13.107, 11.948], [13.203, 12.159, 2.935], [10.574, 7.362, 7.479], [8.644, 4.68, 10.533], [12.188, 9.233, 4.477], [8.563, 13.268, 8.523], [9.556, 3.215, 0.054], [4.824, 4.379, 8.928], [4.979, 10.101, 7.596], [12.812, 4.722, 9.3], [5.353, 7.844, 10.633], [3.13, 3.8, 5.505], [9.912, 0.587, 2.812], [8.206, 9.066, 1.361], [2.069, 5.774, 10.405], [1.811, 8.594, 12.543], [6.818, 13.423, 4.827], [7.221, 12.683, 0.859], [3.788, 7.344, 5.154], [5.272, 6.867, 1.957], [12.166, 12.538, 10.004], [11.113, 5.405, 4.233], [2.853, 1.408, 8.543]]}}, "run_times": ["melt and quench on a learned NEP in LAMMPS, and an anneal on PET-MAD-S 1.6, 6 runs (99 to 101 atoms): 800 to 1,356 s each on 4 vCPUs (AMD EPYC, Intel Xeon).", "r²SCAN+rVV10 relaxation in VASP, 6 runs (99 to 101 atoms): 554 to 1,254 s each on 16 vCPUs (AMD EPYC, Intel Xeon).", "r²SCAN response to a field in VASP, 4 runs (99 to 101 atoms): 1,728 to 3,029 s each on 16 vCPUs (AMD EPYC, Intel Xeon).", "r²SCAN+rVV10 force constants in VASP, 4 runs (99 to 101 atoms): 380 to 750 s each on 16 vCPUs (AMD EPYC, Intel Xeon).", "r²SCAN+rVV10 elastic constants in VASP, 6 runs (99 to 101 atoms): 698 to 1,642 s each on 16 vCPUs (AMD EPYC, Intel Xeon).", "HSE06 levels in VASP, 4 runs (99 to 101 atoms): 178 to 205 s each on 16 vCPUs (AMD EPYC, Intel Xeon).", "r²SCAN optical spectrum in VASP, 4 runs (99 to 101 atoms): 604 to 775 s each on 16 vCPUs (AMD EPYC)."]}